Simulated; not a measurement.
{"formula": "HgCdSe2", "space_group": "P3m1", "property": "Seebeck coefficient against doping and temperature", "of": {"carriers": "holes"}, "method": {"name": "Boltzmann equation at a constant relaxation time, on r²SCAN's bands with spin–orbit coupling and without rVV10", "program": "The DFT code and BoltzTraP2 26.3.1", "known_error": "In our tests on six undoped semimetals at 300 K, it had the wrong sign in four, and missed the measured coefficients by 9 to 177 μV/K. In later tests with the DFT code on ScAs and WSi₂, whose bands overlap by over 1 eV, it had the right signs, and missed their small coefficients by up to 7 μV/K. In our tests on 18 doped crystals with gaps under 1 eV in r²SCAN, it missed 76 measured coefficients by 24 μV/K in the median, and nine in ten by under 100."}, "notes": ["BoltzTraP2 interpolated the bands from 101 k-points that symmetry leaves distinct, and misses further points near the edges by about 3 meV.", "The undoped values hang on the gap, and the coefficient above all on the assumption that electrons and holes have the same relaxation time.", "Each mass is that of one parabolic band with as many holes and the same conductivity or Seebeck coefficient. Those are of the holes alone, and count the undoped crystal's own among them.", "The values without an axis are for grains of all orientations side by side.", "While one sign of carrier conducts, the coefficient depends on how the relaxation time changes with energy, and not on its length. The second set of values has scattering in proportion to the density of states, which in doped crystals missed measurements by more, nearly always falling short, and sometimes had the wrong sign.", "Doping only moves the Fermi level in the static crystal's bands, which is crude at 10²¹ per cm³. Phonon drag and polarons are left out, and whether the crystal can be so doped or so heated isn't calculated."], "caution": "Some of these results are doubtful; see the notes after them.", "values": {"net_doping_per_cm3": [1e+18, 1e+19, 1e+20, 1e+21], "seebeck_coefficient_microvolt_per_K": {"300 K": [-25, 260, 133, 46], "600 K": [-89, 83, 210, 89], "900 K": [-87, -26, 233, 126]}, "seebeck_coefficient_with_scattering_by_density_of_states_microvolt_per_K": {"300 K": [-138, -249, 32, 15], "600 K": [-51, -107, -190, 31], "900 K": [-40, -61, -157, 0]}, "seebeck_coefficient_by_axis_microvolt_per_K": {"a": {"300 K": [-19, 255, 131, 48], "600 K": [-85, 89, 210, 91], "900 K": [-82, -18, 236, 127]}, "c": {"300 K": [-43, 273, 139, 42], "600 K": [-100, 68, 210, 84], "900 K": [-99, -45, 224, 122]}}, "conductivity_over_relaxation_time_1e18_per_ohm_m_s": {"300 K": [0.14, 0.32, 2.7, 24], "600 K": [0.82, 0.61, 2.7, 24], "900 K": [1.8, 1.5, 2.8, 24]}, "conductivity_over_relaxation_time_by_axis_1e18_per_ohm_m_s": {"a": {"300 K": [0.15, 0.37, 3.0, 27], "600 K": [0.88, 0.66, 3.0, 27], "900 K": [2.0, 1.6, 3.1, 26]}, "c": {"300 K": [0.11, 0.23, 2.2, 18], "600 K": [0.7, 0.49, 2.1, 18], "900 K": [1.6, 1.3, 2.2, 18]}}, "undoped_seebeck_coefficient_microvolt_per_K": {"300 K": -118, "600 K": -100, "900 K": -91}, "undoped_seebeck_coefficient_with_scattering_by_density_of_states_microvolt_per_K": {"300 K": -74, "600 K": -43, "900 K": -37}, "undoped_seebeck_coefficient_by_axis_microvolt_per_K": {"a": {"300 K": -115, "600 K": -96, "900 K": -86}, "c": {"300 K": -124, "600 K": -109, "900 K": -102}}, "undoped_conductivity_over_relaxation_time_1e18_per_ohm_m_s": {"300 K": 0.23, "600 K": 0.92, "900 K": 1.9}, "undoped_conductivity_over_relaxation_time_by_axis_1e18_per_ohm_m_s": {"a": {"300 K": 0.26, "600 K": 0.98, "900 K": 2.0}, "c": {"300 K": 0.19, "600 K": 0.79, "900 K": 1.7}}, "undoped_carriers_of_each_sign_per_cm3": {"300 K": 2.9e+17, "600 K": 2e+18, "900 K": 5.7e+18}, "fermi_level_below_the_valence_band_top_eV": {"300 K": [-0.07, -0.01, 0.08, 0.29], "600 K": [-0.16, -0.09, 0.04, 0.28], "900 K": [-0.24, -0.18, -0.01, 0.26]}, "conductivity_mass_in_electron_masses": {"300 K": [0.87, 0.91, 1.0, 1.2], "600 K": [1.0, 1.0, 1.1, 1.2], "900 K": [1.1, 1.1, 1.1, 1.2]}, "seebeck_mass_in_electron_masses": {"300 K": [0.88, 0.93, 1.1, 1.6], "600 K": [1.1, 1.1, 1.2, 1.6], "900 K": [1.3, 1.3, 1.3, 1.6]}, "highest_power_factor_over_relaxation_time_1e10_W_per_m_K2_s": {"300 K": 5.2, "600 K": 19, "900 K": 37}, "doping_at_that_power_factor_per_cm3": {"300 K": 1e+21, "600 K": 1e+21, "900 K": 1e+21}, "seebeck_coefficient_at_that_power_factor_microvolt_per_K": {"300 K": 46, "600 K": 89, "900 K": 126}, "with_a_coefficient_of_at_least_100_microvolt_per_K": {"highest_power_factor_over_relaxation_time_1e10_W_per_m_K2_s": {"300 K": 5.0, "600 K": 18}, "doping_at_that_power_factor_per_cm3": {"300 K": 1e+20, "600 K": 7e+20}, "seebeck_coefficient_at_that_power_factor_microvolt_per_K": {"300 K": 114, "600 K": 101}}, "gap_of_these_bands_eV": 0.05}, "structure": {"cell": {"a": 4.332, "c": 7.069}, "sites": [["Hg", "1a", 0, 0, 0], ["Cd", "1b", "1/3", "2/3", 0.4972], ["Se", "1a", 0, 0, 0.3769], ["Se", "1b", "1/3", "2/3", 0.8725]], "relaxed_in": "r²SCAN+rVV10", "starting_structure": "a calculated one from the Open Quantum Materials Database"}, "ground_state": {"method": "r²SCAN+rVV10", "program": "dft", "energy_above_hull_meV_per_atom": 18, "magnetic_order": "none"}, "notes_on_the_results": {"notes": ["The undoped crystal's own electrons and holes change the coefficient by 10 μV/K or more up to 10¹⁹ per cm³ at 300 K, up to 10¹⁹ at 600 K and up to 10²⁰ at 900 K, and the second set's often at heavier doping and lower temperature too. Those values, of which some even have their sign reversed, hang on the gap, and on giving electrons and holes the same relaxation time. r²SCAN usually makes a gap too narrow. HSE06 gives these bands a gap of 0.47 eV.", "The bands have a gap of 0.05 eV, against a gap of 0.14 eV without spin–orbit coupling. A narrow gap or an overlap can change much with the method, and these results with it.", "Within 0.3 eV of their top, the valence bands have maxima at Γ (one valley).", "The highest power factor is sought among the dopings of 10¹⁷ to 10²¹ per cm³ that give the coefficient the carriers' own sign, and leave the Fermi level within 0.5 eV of the gap. At 300, 600 and 900 K it is still rising at one of those limits. At 300 and 600 K its coefficient is under 100 μV/K in size, so the carriers' own conduction of heat would leave a poor thermoelectric.", "The remaining notes are on the crystal's structure and ground state.", "In r²SCAN+rVV10, a gap as narrow as this crystal's is often half the real one, or less."]}, "run_times": {"this_property": ["r²SCAN single point, 2 runs (4 atoms): 6 s (108 k-points) and 11 s (450 k-points) on 4 vCPUs (AMD EPYC).", "r²SCAN single point with band energies, 2 runs (4 atoms, 240 k-points): 7 s (bands at 3 k-points) and 17 s (bands at 141 k-points) on 4 vCPUs (AMD EPYC).", "r²SCAN+SOC single point with band energies, 2 runs (4 atoms, 196 k-points): 11 s (bands at 54 k-points) and 11 s (bands at 56 k-points) on 16 vCPUs (AMD EPYC).", "r²SCAN+SOC single point with band energies, 2 runs (4 atoms, 196 k-points): 13 s (bands at 3 k-points) and 16 s (bands at 12 k-points) on 4 vCPUs (AMD EPYC).", "BoltzTraP2, band interpolation and Boltzmann transport (4 atoms, 12 bands, 101 irreducible k-points): 15 s on 4 vCPUs (Intel Xeon).", "BoltzTraP2, band interpolation and search for valleys (4 atoms, 12 bands, 101 irreducible k-points): 15 s on 4 vCPUs (Intel Xeon).", "Together these used 13 vCPU-minutes."]}}